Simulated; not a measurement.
{"formula": "TiRh", "space_group": "P4/mmm", "property": "vacancy", "of": {"defect": "Rh vacancy", "charge": 0}, "method": {"name": "r²SCAN supercell, relaxed in a fixed cell", "program": "dft", "known_error": "In 25 pure metals the vacancy's energy was 0.3 eV from the measured one on average and up to 1.1 eV off; no alloy or metallic compound was checked, and of magnetic compounds only two oxides, whose O vacancies were 0.3 and 0.9 eV too high."}, "notes": ["The remaining notes are on the crystal's structure and ground state.", "A real form can lie above another if it is made at high pressure or temperature. DFT can also misrank two forms, as r²SCAN puts rutile above anatase, and hcp Co above bcc."], "caution": "The crystal's structure or ground state is in some doubt; see the notes after the results.", "values": {"formation_energy_with_its_atom_put_in_its_element_eV": null, "element_as": null, "change_of_net_moment_muB": null}, "structure": {"cell": {"a": 2.945, "c": 3.395}, "sites": [["Ti", "1a", 0, 0, 0], ["Rh", "1d", 0.5, 0.5, 0.5]], "relaxed_in": "r²SCAN", "starting_structure": "a calculated one from the Materials Project"}, "ground_state": {"method": "r²SCAN", "program": "dft", "energy_above_hull_meV_per_atom": 24, "magnetic_order": "antiferromagnetic", "kind_of_order_is_decided_in_this_method": false}, "notes_on_the_results": {"notes": ["Its energy isn't settled. The crystal itself has a lower form, into which the defect lets it relax. With the atom put back, the supercell of 48 atoms relaxes to 23 meV per atom under the crystal, or 1.10 eV in all. There Rh has moved furthest, by 0.27 Å, and to within 0.1 Å the space group is P-1. In a supercell of 48 atoms that repeats every 9.3 Å, the calculation gave 2.25 eV for the vacancy, against fcc Rh (space group Fm-3m). The vacancy is set against the supercell relaxed without it, which lies 1.10 eV under the undistorted crystal. A lone vacancy's energy in this crystal may be very different, so nothing here counts as a value. A learned potential (PET-OMat) finds the crystal itself ready to distort, as DFT does, so DFT started from the undistorted crystal. Other minima weren't looked for, and one may be lower.", "The remaining notes are on the crystal's structure and ground state.", "The crystal lies 24 meV per atom above another structure of this formula, one built by analogy with a form of ZrRh, in space group Cmcm.", "The magnetic order is undecided, since the lowest states are too close to rank with confidence. DFT often gives a metal weak moments that the real one lacks, so this one's may not be real."]}, "run_times": {"this_property": ["The learned potential PET-OMat, relaxations of a supercell with a vacancy (47 atoms, 1 defect position): 17 s on 16 vCPUs (Intel Xeon).", "r²SCAN relaxation in a fixed cell, 2 runs (3×3×3 k-mesh, spin-polarised): 3.9 min (48 atoms, 6 steps) and 5.2 min (47 atoms, 9 steps) on 16 vCPUs (AMD EPYC).", "r²SCAN single point (4 atoms, 2,520 k-points, spin-polarised): 30 s on 16 vCPUs (AMD EPYC).", "r²SCAN single point (4 atoms, 324 k-points, spin-polarised): 16 s on 4 vCPUs (AMD EPYC).", "r²SCAN single point, 2 runs (210 k-points, spin-polarised): 5.9 min (47 atoms) and 6.0 min (48 atoms) on 32 vCPUs (AMD EPYC).", "Together these used 9.0 vCPU-hours.", "Its runs, timed or not, include those on the perfect crystal, but not any shared ones behind its element's energy."]}}